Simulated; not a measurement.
{"formula": "YScO2Te", "space_group": "P2_1/m", "property": "relaxed structure and formation energy", "method": {"name": "r²SCAN", "program": "dft", "known_error": "On oxides and halides in our tests, it missed measured formation enthalpies by 0.07 eV per atom and volumes by 1% on average. Its competing phases and elements may have used any of our builds. Put on one zero, their energies agreed within 0.13 meV per atom in nine of ten, but about one magnetic run in fifty ended in another state."}, "notes": ["A learned potential took the relaxation's first steps, and DFT finished it. No distortion of lower symmetry was looked for, except any that an order of spins or orbitals brings, so the crystal may be unstable against one.", "The values with spin–orbit coupling rest on a further run, with no atom moved. All the others leave it out.", "The hull is built from a list of measured and predicted phases of these elements, in the same method. Most of those were relaxed by a learned potential and then loosely by DFT, which in a few left the potential's cell as it was.", "In our tests the cohesive energies of 22 transition metals missed by 0.4 eV per atom on average, and a compound carries its elements' errors in proportion.", "A label such as O1 counts that element's sites, in the structure's order.", "Our list of phases has no other structure of this formula, so none was compared.", "The gap in r²SCAN is typically 20 to 30% too narrow, by our tests."], "structure": {"cell": {"a": 6.634, "b": 3.987, "c": 7.454, "beta": 108.28}, "sites": [["Y", "2e", 0.177, 0.25, 0.4276], ["Sc", "2e", 0.1423, 0.25, 0.9147], ["O", "2e", 0.982, 0.25, 0.6309], ["O", "2e", 0.9812, 0.25, 0.1092], ["Te", "2e", 0.5409, 0.25, 0.2455]], "relaxed_in": "r²SCAN", "before_relaxation": {"source": "a calculated one from the Alexandria database", "space_group": "P2_1/m", "cell": {"a": 6.67, "b": 4.014, "c": 7.494, "beta": 108.25}, "sites": [["Y", "2e", 0.1792, 0.25, 0.4287], ["Sc", "2e", 0.1417, 0.25, 0.9141], ["O", "2e", 0.9808, 0.25, 0.6303], ["O", "2e", 0.9815, 0.25, 0.1096], ["Te", "2e", 0.5411, 0.25, 0.244]]}}, "values": {"formation_energy_eV_per_atom": -3.163, "energy_above_hull_meV_per_atom": 4, "cohesive_energy_eV_per_atom": 6.38, "band_gap_eV": 1.63, "gap_is_direct": false, "least_direct_gap_eV": 2.39, "density_g_per_cm3": 5.21, "volume_Å3_per_atom": 18.72, "magnetic_order": "none", "formation_energy_with_spin_orbit_eV_per_atom": -3.16, "band_gap_with_spin_orbit_eV": 1.54, "least_direct_gap_with_spin_orbit_eV": 2.3, "dimensions_of_bonding": 3, "is_polar": false, "nearest_neighbours_Å": {"Sc–O": 2.05, "Y–O": 2.23, "Sc–Te": 3.0}, "neighbours": {"Y": "4 O (2 at 2.23, 1 at 2.28 and 1 at 2.32 Å) and 3 Te (1 at 3.12 and 2 at 3.25 Å) [1 more Te at 4.01 Å]", "Sc": "4 O (2 at 2.05 and 2 at 2.14 Å), 3 Te (1 at 3.00 and 2 at 3.38 Å) and 2 Sc at 3.27 Å", "O1": "1 Sc at 2.05 Å and 3 Y (2 at 2.23 and 1 at 2.28 Å)", "O2": "3 Sc (1 at 2.05 and 2 at 2.14 Å) and 1 Y at 2.32 Å", "Te": "3 Sc (1 at 3.00 and 2 at 3.38 Å) and 3 Y (1 at 3.12 and 2 at 3.25 Å)"}, "shortest_distances_of_other_pairs_Å": {"Y–Sc": 3.4, "Y–Y": 3.5}, "lowest_mixture_of_other_formulas": [{"formula": "Sc2O3", "space_group": "Ia-3", "share_of_atoms": 0.5, "formation_energy_eV_per_atom": -3.857, "structure_is_from": "the Materials Project"}, {"formula": "Y2Te3", "space_group": "Fddd", "share_of_atoms": 0.25, "formation_energy_eV_per_atom": -1.698, "structure_is_from": "the Materials Project"}, {"formula": "Y2O2Te", "space_group": "I4/mmm", "share_of_atoms": 0.25, "formation_energy_eV_per_atom": -3.255, "structure_is_from": "the Materials Project"}], "energy_above_that_mixture_meV_per_atom": 4}, "notes_on_the_results": {"notes": ["Through its 4 O and 3 Te, Y shares a face with 1 Sc, edges with 6 Y and 3 Sc, and corners with 6 Sc. Through its 4 O and 3 Te, Sc shares a face with 1 Y, edges with 3 Y and 6 Sc, and corners with 6 Y.", "The formation energy is relative to hcp Y (ferromagnetic in r²SCAN, unlike the real metal; the moments lower that metal by about 40 meV per Y atom), hcp Sc (ferromagnetic in r²SCAN, unlike the real metal; the moments lower that metal by about 40 meV per Sc atom), O₂ molecules and trigonal Te.", "No moments survive from a start with parallel spins.", "The band gap is indirect, from Γ to a point near k = (0.5, 0.45, −0.5). The least direct gap lies at Γ. Here k is in the reciprocal axes of the conventional cell."]}, "run_times": {"relaxation_and_ground_state": ["The learned potential PET-MAD, first guess at the structure, which DFT may not use (10 atoms): 11 s on 4 vCPUs (AMD EPYC).", "r²SCAN single point, 3 runs (10 atoms): from 8 s (36 k-points) to 13 s (210 k-points) on 4 vCPUs (AMD EPYC), summing to 31 s.", "r²SCAN relaxation (10 atoms, 50 k-points, 5 steps): 13 s on 4 vCPUs (AMD EPYC).", "r²SCAN single point with band energies (10 atoms, 50 k-points, bands at 121 k-points): 12 s on 16 vCPUs (AMD EPYC).", "r²SCAN single point with band energies, 2 runs (10 atoms, 50 k-points): 7 s (bands at 19 k-points) and 8 s (bands at 9 k-points) on 4 vCPUs (AMD EPYC).", "r²SCAN+SOC single point with band energies (10 atoms, 36 k-points, bands at 14 k-points): 12 s on 16 vCPUs (AMD EPYC).", "Together these used 11 vCPU-minutes."]}}